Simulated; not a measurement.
{"material": "amorphous Mg₂Ta₂O₇ on monolayer WS₂", "family": "amorphous insulators on monolayer channels", "design": {"channel": "WS2", "host": "Ta", "guest": "Mg", "share": 0.5, "nitrogen": 0}, "what": "one periodic stack of amorphous Mg₂Ta₂O₇ and monolayer WS₂, with two interfaces", "formula": "Mg22Ta22W12H8O81S24", "method": "A stack is periodic, with one perfect trigonal prismatic sheet of 12 formula units between the two faces of a film of the insulator. The film was melted and quenched alone by the learned potential PET-MAD, with every mass set to 25 u, and four hydrogens on each face, which extra anions balance (two H₂O in an oxide). Restraints kept it within 21 Å, the anions apart, and each hydrogen on an anion near its face. That potential, with D3's dispersion, laid the sheet on the film and set the stack's height. Then r²SCAN+rVV10 relaxed its atoms for up to about eight steps at Γ, and r²SCAN at one other k-point lined up the sheet and the film's middle by the potentials at their atoms. The insulator's edges are medians over 6 cells of the glass alone, which PET-MAD quenched and r²SCAN relaxed. They are from PBE0 with 1/ε∞ of exact exchange, in one snapshot of PET-MAD's zero-point and 300 K vibrations. The sheet is cut from the 2H crystal, as r²SCAN+rVV10 relaxes that. Its edges are the free sheet's in HSE06, each moved as spin–orbit coupling moves r²SCAN's. The code is our DFT code, but for the crystal, the spin–orbit shifts and the glass's ε∞, which are VASP's.", "check_against_measurements": {"summary": "This method failed its check, against 20 barriers for holes by photoemission on MoS₂ and WS₂ of one or more layers. A change of insulator was 1.31 eV off (root mean square), where 0.5 was allowed and predicting no change gives 1.28. The values were 1.0 eV off, and the worst, one each of TiO₂ and ZnO, 2.5 eV. Three changes of channel on silica were 0.95 eV off, against 0.57. Six conduction edges by internal photoemission were from 0.4 eV too low to 1.4 eV too high. These figures are from before hydrogen was tethered to the anions in the melt. The channel's gap, which the barrier for electrons subtracts, is unchecked, as are the density, the permittivity and the bonds.", "properties": {}}, "caveats": ["The barriers rest on the dipoles of the film's faces, which the potential and the assumed amount of hydrogen set, and the standard errors leave that out. The potential feels no long-range field, and nothing keeps a film unpolarised. So a stack's barriers are for the film's middle, between faces whose own can differ by 2 eV. An insulator that is grown on a sheet may meet it quite differently, and its screening of the sheet's gap isn't included.", "A stack has a gap if r²SCAN gives it over 0.3 eV at its one k-point. The others are averaged in, and the mean is unsound if they are the majority.", "By our own rule, a cell is partly crystallised if its cations' strongest Bragg peak is over half a perfect crystal's. Glassy ones have 0.15 to 0.4 of it, and some lie between.", "The hybrid's gaps of these glasses can miss those of real films by about 2 eV either way. Silica's is 9.9 eV against a measured 8.9 (Afanas'ev and Stesmans, 2000).", "The quick quench leaves defects in some films, such as molecules of water, or silicon with under four anions."], "this_stack": {"electron_barrier_ev": 1.93, "hole_barrier_ev": 2.272, "r2scan_gap_at_one_k_point_ev": 2.446}, "mean_of_all_stacks": {"electron_barrier_ev": 1.782, "hole_barrier_ev": 2.42, "percent_with_a_gap": 100.0}, "partly_crystallised": false, "strongest_bragg_peak_of_the_cations": 0.209, "closest_pair_across_without_hydrogen": {"atoms": "S–O", "angstrom": 2.98}, "hydrogens_on_no_anion": 0, "oxygens_with_two_or_more_hydrogens": 0, "quench_ps": 15.3, "structure_from_learned_potential": {"lattice_angstrom": [[10.97, 0.0, 0.0], [-5.485, 9.5, 0.0], [0.0, 0.0, 24.216]], "sites_fractional": [["W", 0.1798, 0.6603, 0.0745], ["S", 0.846, 0.3268, 0.0109], ["S", 0.8469, 0.3282, 0.139], ["W", 0.3464, 0.9932, 0.0746], ["S", 0.0129, 0.6601, 0.0097], ["S", 0.0137, 0.662, 0.139], ["W", 0.1801, 0.1603, 0.0737], ["S", 0.8463, 0.8282, 0.0097], ["S", 0.8473, 0.8287, 0.1383], ["W", 0.346, 0.4942, 0.0738], ["S", 0.0137, 0.1622, 0.01], ["S", 0.0142, 0.1611, 0.1386], ["W", 0.5133, 0.8272, 0.0744], ["S", 0.1791, 0.4939, 0.0096], ["S", 0.1803, 0.4941, 0.139], ["W", 0.5143, 0.3275, 0.0741], ["S", 0.181, 0.9942, 0.0092], ["S", 0.1797, 0.9943, 0.138], ["W", 0.6802, 0.6607, 0.0741], ["S", 0.3477, 0.3274, 0.0093], ["S", 0.3464, 0.327, 0.1375], ["W", 0.8471, 0.9946, 0.0743], ["S", 0.5138, 0.6612, 0.0095], ["S", 0.5129, 0.6605, 0.1382], ["W", 0.6801, 0.16, 0.0755], ["S", 0.3466, 0.8271, 0.0099], ["S", 0.3471, 0.8275, 0.1391], ["W", 0.8466, 0.4949, 0.0748], ["S", 0.5144, 0.1587, 0.0112], ["S", 0.5126, 0.1611, 0.1391], ["W", 0.0134, 0.8275, 0.0738], ["S", 0.6804, 0.4941, 0.0097], ["S", 0.6792, 0.4944, 0.139], ["W", 0.0139, 0.3282, 0.0747], ["S", 0.6799, 0.9945, 0.0102], ["S", 0.6811, 0.9932, 0.1391], ["Mg", 0.9253, 0.1149, 0.7202], ["O", 0.5061, 0.6839, 0.7157], ["O", 0.3069, 0.4855, 0.6408], ["O", 0.1743, 0.1986, 0.7548], ["O", 0.1332, 0.3633, 0.8534], ["Mg", 0.7237, 0.1104, 0.3069], ["O", 0.2426, 0.7786, 0.7358], ["O", 0.072, 0.0211, 0.8591], ["O", 0.1367, 0.3274, 0.546], ["O", 0.3267, 0.2402, 0.8383], ["Ta", 0.9889, 0.0566, 0.3872], ["Mg", 0.7293, 0.2673, 0.5217], ["O", 0.0688, 0.9012, 0.76], ["Mg", 0.3684, 0.0205, 0.4992], ["O", 0.4954, 0.1463, 0.6387], ["Mg", 0.5228, 0.5593, 0.66], ["O", 0.5408, 0.8395, 0.4458], ["O", 0.9331, 0.6613, 0.6975], ["Mg", 0.0133, 0.8477, 0.2819], ["Ta", 0.1694, 0.6382, 0.329], ["Ta", 0.0615, 0.7299, 0.5455], ["O", 0.6626, 0.842, 0.8476], ["Ta", 0.2269, 0.3085, 0.6804], ["O", 0.7252, 0.6955, 0.7671], ["O", 0.3489, 0.3382, 0.2702], ["Mg", 0.016, 0.3107, 0.3216], ["O", 0.8778, 0.2611, 0.569], ["O", 0.68, 0.6569, 0.3825], ["Ta", 0.7076, 0.7658, 0.3196], ["O", 0.0443, 0.2463, 0.6618], ["O", 0.3998, 0.6926, 0.5303], ["Ta", 0.2573, 0.154, 0.3155], ["O", 0.2645, 0.1917, 0.6376], ["O", 0.7284, 0.3602, 0.6942], ["O", 0.6539, 0.9033, 0.3312], ["O", 0.3619, 0.9937, 0.4174], ["O", 0.687, 0.7782, 0.5339], ["O", 0.1384, 0.2271, 0.3421], ["Mg", 0.7049, 0.0053, 0.4121], ["Ta", 0.6239, 0.2235, 0.8562], ["O", 0.2557, 0.4534, 0.7442], ["O", 0.4494, 0.5294, 0.8278], ["Ta", 0.2081, 0.0534, 0.8047], ["O", 0.4837, 0.9761, 0.5533], ["O", 0.9575, 0.0255, 0.5673], ["Ta", 0.9158, 0.4462, 0.7254], ["Mg", 0.2983, 0.6245, 0.6972], ["Ta", 0.5091, 0.1718, 0.4009], ["O", 0.9606, 0.5208, 0.7936], ["O", 0.1715, 0.4816, 0.2943], ["Mg", 0.0511, 0.4071, 0.6052], ["Ta", 0.507, 0.4767, 0.4168], ["Ta", 0.4981, 0.9592, 0.6339], ["O", 0.8769, 0.6928, 0.5326], ["O", 0.4159, 0.549, 0.373], ["O", 0.0761, 0.5237, 0.6779], ["O", 0.4305, 0.1603, 0.3246], ["O", 0.3299, 0.7523, 0.2908], ["Mg", 0.2552, 0.2549, 0.4781], ["O", 0.4816, 0.4586, 0.5788], ["Mg", 0.5144, 0.8445, 0.2677], ["Ta", 0.8934, 0.7963, 0.7255], ["O", 0.1814, 0.8379, 0.4909], ["O", 0.0552, 0.1675, 0.4577], ["Mg", 0.9618, 0.3593, 0.8317], ["O", 0.8603, 0.4023, 0.467], ["Mg", 0.1428, 0.0448, 0.5865], ["Ta", 0.6772, 0.556, 0.5592], ["O", 0.843, 0.9166, 0.4291], ["O", 0.6783, 0.3913, 0.5696], ["Ta", 0.531, 0.2455, 0.7093], ["O", 0.8117, 0.7019, 0.2656], ["Ta", 0.2683, 0.368, 0.8103], ["O", 0.1161, 0.8534, 0.6061], ["O", 0.6496, 0.4031, 0.3891], ["O", 0.2925, 0.1376, 0.5308], ["Mg", 0.3321, 0.4964, 0.5524], ["O", 0.3379, 0.7895, 0.6419], ["O", 0.4301, 0.775, 0.8009], ["Ta", 0.8497, 0.4872, 0.4052], ["Mg", 0.1587, 0.838, 0.4061], ["O", 0.5688, 0.0291, 0.8422], ["O", 0.5315, 0.0022, 0.7157], ["O", 0.8944, 0.9266, 0.6763], ["O", 0.7564, 0.0665, 0.4956], ["O", 0.365, 0.0913, 0.7463], ["Mg", 0.3642, 0.5204, 0.2938], ["Mg", 0.3667, 0.6469, 0.4383], ["O", 0.8727, 0.1029, 0.8903], ["O", 0.1426, 0.0112, 0.3758], ["O", 0.0796, 0.5834, 0.5694], ["O", 0.8814, 0.1404, 0.3669], ["O", 0.6087, 0.2817, 0.7873], ["O", 0.6409, 0.5467, 0.4793], ["O", 0.2229, 0.674, 0.4029], ["Ta", 0.9505, 0.1653, 0.5264], ["Mg", 0.4447, 0.2575, 0.5828], ["Ta", 0.389, 0.9119, 0.7746], ["Ta", 0.8679, 0.9466, 0.854], ["O", 0.2928, 0.9535, 0.8342], ["Mg", 0.1297, 0.7335, 0.6666], ["Mg", 0.7887, 0.864, 0.6059], ["O", 0.4703, 0.3746, 0.7002], ["O", 0.7124, 0.6595, 0.6281], ["O", 0.6489, 0.1379, 0.377], ["O", 0.9021, 0.9161, 0.3216], ["Ta", 0.5703, 0.8575, 0.5217], ["O", 0.1698, 0.0313, 0.2601], ["O", 0.5728, 0.037, 0.251], ["O", 0.5536, 0.6807, 0.2689], ["O", 0.3734, 0.4685, 0.4725], ["O", 0.9367, 0.6781, 0.423], ["O", 0.9587, 0.46, 0.3526], ["O", 0.9063, 0.2777, 0.7523], ["O", 0.5533, 0.1991, 0.4785], ["O", 0.8508, 0.7744, 0.882], ["O", 0.3846, 0.2779, 0.4109], ["O", 0.0851, 0.7499, 0.3232], ["O", 0.8787, 0.979, 0.7792], ["Ta", 0.5566, 0.7004, 0.7913], ["O", 0.6398, 0.9204, 0.6148], ["O", 0.8026, 0.3169, 0.8781], ["Mg", 0.8024, 0.7372, 0.457], ["O", 0.5225, 0.2743, 0.9037], ["O", 0.8844, 0.2245, 0.262], ["H", 0.7593, 0.6315, 0.2382], ["H", 0.3653, 0.3269, 0.2318], ["H", 0.8804, 0.2703, 0.229], ["H", 0.5003, 0.0599, 0.2584], ["H", 0.4363, 0.2684, 0.8879], ["H", 0.9263, 0.151, 0.923], ["H", 0.6069, 0.9657, 0.8505], ["H", 0.9328, 0.7685, 0.892]]}, "structure_after_r2scan": {"lattice_angstrom": [[10.97, 0.0, 0.0], [-5.485, 9.5, 0.0], [0.0, 0.0, 24.216]], "sites_fractional": [["W", 0.2928, 0.6845, 0.0795], ["S", 0.9602, 0.3514, 0.0139], ["S", 0.9605, 0.3535, 0.1429], ["W", 0.4605, 0.0192, 0.0795], ["S", 0.1276, 0.6864, 0.0143], ["S", 0.1258, 0.6845, 0.1443], ["W", 0.293, 0.1849, 0.0798], ["S", 0.9615, 0.8533, 0.0151], ["S", 0.961, 0.852, 0.1444], ["W", 0.4601, 0.5192, 0.0798], ["S", 0.1261, 0.1847, 0.0147], ["S", 0.1268, 0.1862, 0.1447], ["W", 0.6269, 0.8512, 0.0797], ["S", 0.2937, 0.5187, 0.0146], ["S", 0.2933, 0.5186, 0.1447], ["W", 0.6266, 0.3518, 0.0784], ["S", 0.2936, 0.0189, 0.0148], ["S", 0.2948, 0.0192, 0.1447], ["W", 0.7937, 0.6854, 0.079], ["S", 0.4586, 0.3529, 0.0151], ["S", 0.4611, 0.3519, 0.1442], ["W", 0.9601, 0.019, 0.0801], ["S", 0.6263, 0.6849, 0.0144], ["S", 0.6281, 0.6851, 0.1439], ["W", 0.7929, 0.185, 0.0791], ["S", 0.4601, 0.8516, 0.0149], ["S", 0.4596, 0.8508, 0.1442], ["W", 0.9601, 0.5192, 0.0785], ["S", 0.6265, 0.1844, 0.0139], ["S", 0.6274, 0.1868, 0.1438], ["W", 0.1281, 0.8526, 0.0797], ["S", 0.7932, 0.5191, 0.0137], ["S", 0.7931, 0.518, 0.1434], ["W", 0.1272, 0.3521, 0.0793], ["S", 0.793, 0.0171, 0.0153], ["S", 0.7926, 0.0186, 0.1448], ["Mg", 0.8907, 0.1093, 0.7185], ["O", 0.4728, 0.6771, 0.7135], ["O", 0.2741, 0.4797, 0.6391], ["O", 0.136, 0.1877, 0.7521], ["O", 0.0965, 0.3536, 0.8515], ["Mg", 0.6963, 0.1051, 0.3081], ["O", 0.2046, 0.7684, 0.7313], ["O", 0.0296, 0.9989, 0.8565], ["O", 0.1001, 0.3273, 0.5443], ["O", 0.2815, 0.2206, 0.8368], ["Ta", 0.9642, 0.0506, 0.385], ["Mg", 0.7009, 0.2761, 0.5218], ["O", 0.0194, 0.8851, 0.7543], ["Mg", 0.3374, 0.0178, 0.4982], ["O", 0.4618, 0.1428, 0.6349], ["Mg", 0.4917, 0.5527, 0.6599], ["O", 0.5117, 0.83, 0.4441], ["O", 0.8988, 0.6441, 0.6917], ["Mg", 0.9972, 0.8503, 0.2778], ["Ta", 0.1414, 0.6256, 0.327], ["Ta", 0.0292, 0.7302, 0.5431], ["O", 0.6233, 0.8346, 0.8444], ["Ta", 0.1917, 0.3031, 0.6783], ["O", 0.6927, 0.6901, 0.7633], ["O", 0.3468, 0.352, 0.2793], ["Mg", 0.9895, 0.2999, 0.3184], ["O", 0.8397, 0.2535, 0.5676], ["O", 0.6532, 0.6459, 0.3785], ["Ta", 0.6894, 0.7636, 0.3175], ["O", 0.0093, 0.2401, 0.6595], ["O", 0.3625, 0.6834, 0.5261], ["Ta", 0.2397, 0.1553, 0.3163], ["O", 0.2345, 0.1919, 0.6341], ["O", 0.691, 0.3455, 0.6946], ["O", 0.6334, 0.8995, 0.3299], ["O", 0.3395, 0.9881, 0.4166], ["O", 0.6453, 0.7662, 0.5382], ["O", 0.1142, 0.2224, 0.3408], ["Mg", 0.6794, 0.9937, 0.4114], ["Ta", 0.5815, 0.2063, 0.8553], ["O", 0.2248, 0.443, 0.7427], ["O", 0.415, 0.5182, 0.8255], ["Ta", 0.1607, 0.0362, 0.7995], ["O", 0.4474, 0.9656, 0.5502], ["O", 0.9256, 0.0239, 0.5654], ["Ta", 0.882, 0.4402, 0.7241], ["Mg", 0.2656, 0.617, 0.6969], ["Ta", 0.4858, 0.1671, 0.4007], ["O", 0.9227, 0.5136, 0.7924], ["O", 0.1403, 0.4696, 0.2901], ["Mg", 0.0138, 0.4007, 0.6037], ["Ta", 0.4785, 0.4713, 0.4152], ["Ta", 0.4633, 0.9553, 0.6314], ["O", 0.8476, 0.7005, 0.5291], ["O", 0.3892, 0.548, 0.3736], ["O", 0.0448, 0.5114, 0.6778], ["O", 0.4127, 0.1574, 0.3238], ["O", 0.3185, 0.7246, 0.2962], ["Mg", 0.2257, 0.2448, 0.473], ["O", 0.4555, 0.4631, 0.5791], ["Mg", 0.494, 0.8412, 0.2664], ["Ta", 0.8492, 0.7768, 0.7156], ["O", 0.1522, 0.8344, 0.4886], ["O", 0.0242, 0.1573, 0.4568], ["Mg", 0.9227, 0.3506, 0.8307], ["O", 0.8387, 0.394, 0.4652], ["Mg", 0.1103, 0.0436, 0.5847], ["Ta", 0.65, 0.5652, 0.5589], ["O", 0.8138, 0.9053, 0.4247], ["O", 0.658, 0.4037, 0.5676], ["Ta", 0.4938, 0.2331, 0.7082], ["O", 0.7961, 0.6991, 0.2649], ["Ta", 0.2323, 0.355, 0.8095], ["O", 0.0844, 0.8532, 0.6033], ["O", 0.6253, 0.3969, 0.3894], ["O", 0.2605, 0.1344, 0.5285], ["Mg", 0.298, 0.489, 0.5507], ["O", 0.3066, 0.7825, 0.6387], ["O", 0.3899, 0.7618, 0.7969], ["Ta", 0.8246, 0.4764, 0.4032], ["Mg", 0.1374, 0.8324, 0.4035], ["O", 0.5283, 0.0159, 0.8369], ["O", 0.4926, 0.9989, 0.7132], ["O", 0.8638, 0.9269, 0.674], ["O", 0.724, 0.0509, 0.4944], ["O", 0.3209, 0.0778, 0.7427], ["Mg", 0.3427, 0.5328, 0.2929], ["Mg", 0.3353, 0.6397, 0.4378], ["O", 0.8448, 0.1001, 0.8893], ["O", 0.1214, 0.0083, 0.3751], ["O", 0.0407, 0.5847, 0.5737], ["O", 0.8575, 0.1349, 0.3655], ["O", 0.5619, 0.2688, 0.7878], ["O", 0.6113, 0.5468, 0.4782], ["O", 0.1863, 0.6595, 0.4018], ["Ta", 0.9174, 0.1621, 0.5243], ["Mg", 0.4108, 0.2575, 0.5812], ["Ta", 0.3484, 0.9008, 0.7714], ["Ta", 0.8297, 0.9402, 0.8524], ["O", 0.2455, 0.9353, 0.8289], ["Mg", 0.095, 0.7164, 0.6595], ["Mg", 0.7569, 0.8687, 0.6052], ["O", 0.4374, 0.3654, 0.6988], ["O", 0.6913, 0.6636, 0.6321], ["O", 0.6287, 0.1354, 0.3794], ["O", 0.8843, 0.9167, 0.3182], ["Ta", 0.5349, 0.8502, 0.5201], ["O", 0.1549, 0.0371, 0.2593], ["O", 0.5406, 0.0315, 0.2548], ["O", 0.5396, 0.68, 0.2658], ["O", 0.3433, 0.4556, 0.4716], ["O", 0.9115, 0.668, 0.4193], ["O", 0.9317, 0.4522, 0.3488], ["O", 0.8725, 0.2717, 0.7509], ["O", 0.5229, 0.1996, 0.4791], ["O", 0.8017, 0.7668, 0.8863], ["O", 0.3575, 0.271, 0.4071], ["O", 0.0758, 0.7523, 0.3168], ["O", 0.8402, 0.9795, 0.779], ["Ta", 0.5198, 0.691, 0.7894], ["O", 0.6082, 0.9218, 0.6143], ["O", 0.7603, 0.3011, 0.8775], ["Mg", 0.7776, 0.7262, 0.4507], ["O", 0.4649, 0.22, 0.9088], ["O", 0.8514, 0.2143, 0.2609], ["H", 0.7426, 0.6296, 0.2374], ["H", 0.4233, 0.3611, 0.2566], ["H", 0.8484, 0.2611, 0.2282], ["H", 0.4693, 0.0554, 0.2638], ["H", 0.3813, 0.2198, 0.8941], ["H", 0.9142, 0.1643, 0.9151], ["H", 0.566, 0.9514, 0.8444], ["H", 0.8822, 0.7559, 0.8929]]}, "definitions": "The barrier for holes is the channel's valence edge less the insulator's, and that for electrons is the insulator's conduction edge less the channel's. By our own rule, the glass's valence edge passes over one filled level for every 20 anions, which in oxides usually puts it 0.2 to 0.7 eV under the highest, and with nitrogen can put it further. Its conduction edge passes over up to as many empty levels that are spread over fewer than ten atoms.", "run_times": ["r²SCAN and HSE06 on the channel in our DFT code, 2 runs (3 to 12 atoms): 22 to 28 s each on 16 vCPUs (AMD EPYC, Intel Xeon).", "melt, quench and vibrations of the glass with PET-MAD, 6 runs (110 atoms): 1,496 to 3,610 s each on 4 vCPUs (AMD EPYC).", "r²SCAN relaxation of the glass in our DFT code, 6 runs (110 atoms): 138 to 618 s each on 16 vCPUs (AMD EPYC, Intel Xeon).", "levels of the glass in our DFT code, once with HSE06 and twice with dielectric-dependent PBE0, 6 runs (110 atoms): 251 to 332 s each on 16 vCPUs (AMD EPYC).", "melt and quench of the film with PET-MAD, 16 runs (133 atoms): 2,240 to 2,686 s each on 4 vCPUs (AMD EPYC).", "relaxation of the sheet on the film with PET-MAD and D3, 16 runs (169 atoms): 433 to 660 s each on 4 vCPUs (AMD EPYC).", "r²SCAN+rVV10 relaxation of the stack in our DFT code, 16 runs (169 atoms): 65 to 116 s each on 16 vCPUs (AMD EPYC, Intel Xeon)."]}